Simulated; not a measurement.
{"formula": "CdO", "space_group": "Fm-3m", "property": "the electronic and static permittivities, Born charges and optical vibrations at Γ", "method": {"name": "the dielectric response, starting from the crystal as relaxed in r²SCAN+rVV10", "program": "our DFT code", "as_run": ["Our DFT code calculated the response to a field by perturbation theory in r²SCAN, and the vibrations at Γ from displacements in r²SCAN+rVV10, for the relaxed crystal."], "in_general": "Perturbation theory gives the electronic permittivity and, except in most magnets, the Born charges. Where it can't take the ground state's functional, another stands in. Harmonic vibrations give the ions' part. Against measurements, r²SCAN's electronic permittivity was typically 5% off (HSE06's 2%), at worst 31% high or 66% low, and the top frequency 3%. Across 120 crystals, r²SCAN's static permittivity was typically 4% off below 20, and 21% above. Our DFT code gives the electrons' response and force constants. A repeat uses VASP. Our own scripts take slopes where runs give only forces or Berry phases, impose symmetry and sum rules, find the modes, and apply Gonze and Lee's formulas.", "caveats": ["In our tests r²SCAN's ε∞ was 7% above measurement in GaAs, but 29% in Cu₂O, whose band edge has d states."]}, "notes": ["Our DFT code calculated the response to a field by perturbation theory in r²SCAN, and the vibrations at Γ from displacements in r²SCAN+rVV10, for the relaxed crystal."], "caution": "Some of these results are doubtful; see the notes after them.", "structure": {"cell": {"a": 4.687}, "sites": [["Cd", "4a", 0, 0, 0], ["O", "4b", 0.5, 0.5, 0.5]], "relaxed_in": "r²SCAN+rVV10", "starting_structure": "a measured one from the Crystallography Open Database"}, "values": {"electronic_permittivity": null, "static_permittivity": null, "refractive_index": null, "birefringence": null, "lowest_optical_vibration_at_Γ_in_cm⁻¹": null, "highest_vibration_at_Γ_without_the_longitudinal_shift_in_cm⁻¹": null, "highest_vibration_at_Γ_with_the_longitudinal_shift_in_cm⁻¹": null}, "notes_on_the_results": {"notes": ["This tool's values are printed only as calculated, and are too unsure to count as results. In r²SCAN+rVV10 the gap is only 0.08 eV, which is under the limit that we set for relying on the response to a field.", "Electronic permittivity ε∞, with the ions held: 5.78. Well below the gap and above the vibrations, the mean gives a refractive index of 2.404. In r²SCAN, whose gaps are usually too narrow, the least direct gap is only 1.50 eV, so the index and the figures that follow from it may be too large. In our tests r²SCAN's ε∞ was 7% above measurement in GaAs, but 29% in Cu₂O, whose band edge has d states.", "Born charges in e, as means over directions: Cd +2.44, O −2.44.", "Static permittivity, with the ions free and the cell held: 16.5. The ions' part comes from the vibration at 275 cm⁻¹, whose kinetic energy is 88% O and 12% Cd.", "Optical vibrations at Γ, without the longitudinal shift, in cm⁻¹: 275* (×3). Those marked * are infrared-active. With the field that a long polar wave brings, the highest frequency in any direction is 464 cm⁻¹."], "on_the_method": {"caveats": ["This tool's values are printed only as calculated, and are too unsure to count as results.", "In r²SCAN, whose gaps are usually too narrow, the least direct gap is only 1.50 eV, so the index and the figures that follow from it may be too large."]}}, "run_times": {"this_calculation": ["Our DFT code, r²SCAN+rVV10 finite-difference Γ-point phonons with their ground state (2 atoms, 10×10×10 k-mesh): 11 s on 4 vCPUs (Intel Xeon).", "Our DFT code, r²SCAN DFPT permittivity and Born charges with their ground state (2 atoms, 10×10×10 k-mesh, 12×12×12 non-uniform k-mesh for the field's response in a reduced basis): 31 s on 4 vCPUs (Intel Xeon).", "Together these used 2.8 vCPU-minutes."]}}